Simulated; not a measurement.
{"formula": "Nb5Ge2Sb", "space_group": "I4/mcm", "property": "Mössbauer parameters", "of": {"nucleus": "121Sb"}, "method": {"name": "r²SCAN", "program": "dft", "known_error": "In our tests its isomer shifts missed 16 measured ones by 0.5 mm/s on average, and its quadrupole couplings missed 83 measured ones of various elements, three of them Sb's, by 10% in the median."}, "notes": ["The parameters are for atoms at rest. Velocities are for the γ ray of 37.13 keV. The coupling is eQVzz, for the ground level's tabulated quadrupole moment Q of −543 mb (Stone, IAEA, INDC(NDS)-0833, 2021).", "The isomer shift is against InSb, from the density at the nucleus by a straight line that is fitted to the measured shifts of 16 sites. In our tests that line put InSb itself at +0.47 mm/s, and not at zero. How well it ranks similar crystals hasn't been tested.", "Spin–orbit coupling is left out, which can move the gradients at and beside Sb. In our tests it moved some heavy elements' by next to nothing, and Bi's in Bi₂Se₃ by over half."], "structure": {"cell": {"a": 6.812, "c": 12.137}, "sites": [["Nb", "4c", 0, 0, 0], ["Nb", "16l", 0.1588, 0.6588, 0.1472], ["Ge", "8h", 0.3628, 0.8628, 0], ["Sb", "4a", 0, 0, 0.25]], "relaxed_in": "r²SCAN", "starting_structure": "a calculated one from the Alexandria database"}, "values": {"sites": {"Sb": {"isomer_shift_mm_per_s": 2.92, "quadrupole_coupling_mm_per_s": -3.54, "Vzz_1e21_V_per_m2": 8.07, "asymmetry": 0, "Vzz_axis": "along c (towards a neighbouring Nb)"}}}, "ground_state": {"method": "r²SCAN", "program": "dft", "energy_above_hull_meV_per_atom": 28, "magnetic_order": "none"}, "notes_on_the_results": {"notes": ["By Löwdin's projections, Sb's valence shell holds 1.35 s and 3.49 p electrons, of which the p orbital along the axis of Vzz holds 1.13 electrons, and the two across it 1.18 each on average. These counts move charge from anions to cations, so they compare only between sites with like neighbours, and to about 0.03 electron. In our tests an imbalance of under 0.2 electron followed the gradient poorly. In a few test crystals an s electron was worth about −19 mm/s of shift, and a p electron +1."]}, "run_times": {"this_property": ["r²SCAN single point with electric field gradients (16 atoms, 800 k-points): 20 s on 16 vCPUs (Intel Xeon).", "r²SCAN single point with electric field gradients (16 atoms, 300 k-points): 29 s on 4 vCPUs (Intel Xeon).", "r²SCAN single point (16 atoms, 300 k-points): 45 s on 4 vCPUs (Intel Xeon).", "Together these used 10 vCPU-minutes."]}}